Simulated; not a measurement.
{"formula": "SnVTe4", "space_group": "C2/m", "property": "magnetic ground state among collinear orders", "method": {"name": "r²SCAN+rVV10", "program": "dft", "known_error": "On metals of V to Ni other than oxides and halides in our tests, it told rightly whether a magnet has a net moment or is an antiferromagnet in 82 of 96, made strong magnets' net moments 14% too large on average, and gave moments to 13 of 22 that have no magnetic order. Its competing phases and elements may have used any of our builds. Put on one zero, their energies agreed within 0.13 meV per atom in nine of ten, but about one magnetic run in fifty ended in another state."}, "notes": ["The moments are spins alone, and a site's is that within a sphere whose radius is about 0.4 of its atom's shortest bond.", "A label such as Te1 counts that element's sites, in the structure's order.", "The values with spin–orbit coupling rest on a further run, with no atom moved and the spins started along c. All the others leave it out.", "Plain r²SCAN's moments in the antiferromagnetic metals that we tested were about right where the measured ones are large, but 1 to 2 μB too high where those are about 2 μB or less. Plain r²SCAN also gives moments, small or large, to many metals that have no magnetic order."], "caution": "Some of these results are doubtful; see the notes after them.", "structure": {"cell": {"a": 13.092, "b": 3.78, "c": 7.239, "beta": 100.79}, "sites": [["Sn", "2a", 0, 0, 0], ["V", "2d", 0, 0.5, 0.5], ["Te", "4i", 0.1252, 0, 0.3814], ["Te", "4i", 0.3671, 0, 0.1603]], "relaxed_in": "r²SCAN+rVV10", "starting_structure": "a calculated one from the Alexandria database"}, "values": {"magnetic_order": "antiferromagnetic", "kind_of_order_is_decided_in_this_method": true, "net_moment_μB_per_formula_unit": 0.0, "site_moments_μB": {"V": [1.77, -1.77], "Te1": [0.12, -0.12], "Te2": [0.07, -0.07]}, "with_spin_orbit": {"sizes_of_spin_moments_μB": {"V": 1.79}}, "without_it_on_the_same_k_points": {"sizes_of_spin_moments_μB": {"V": 1.76}}, "list_of_orders": [{"order": "the ground state's order (spins opposed in none of the V–V pairs at 3.78 Å, none at 6.77 Å and all at 7.29 Å)", "energy_meV_per_magnetic_atom": -37}, {"order": "spins opposed in none of the V–V pairs at 3.78 Å, all at 6.77 Å and all at 7.29 Å", "energy_meV_per_magnetic_atom": -34}, {"order": "spins opposed in none of the V–V pairs at 3.78 Å, all at 6.77 Å and none at 7.29 Å", "energy_meV_per_magnetic_atom": -4.3}, {"order": "parallel spins", "energy_meV_per_magnetic_atom": 0}, {"order": "spins opposed in all of the V–V pairs at 3.78 Å, half at 6.77 Å and all at 7.29 Å", "energy_meV_per_magnetic_atom": 0.8}]}, "ground_state": {"method": "r²SCAN+rVV10", "program": "dft", "energy_above_hull_meV_per_atom": 92}, "notes_on_the_results": {"notes": ["By their coarse meshes of k-points, the list's energies can be several meV off.", "Spins are parallel out to 6.81 Å, and opposed in all of the V–V pairs at 7.24 Å and in none at 7.56 Å. The spins form alternating (001) layers, 7.1 Å apart.", "This is the lowest state found from seven collinear starts. The list's distances and energies, per V, are from rougher runs with fewer k-points, on the structure relaxed from parallel spins. With the two compared states relaxed and with the full k-points, this state lies 46 meV per V below parallel spins. The list leaves out further states, from +10.0 up."]}}